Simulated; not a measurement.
{"formula": "GeTe", "space_group": "R3m", "property": "point defect", "of": {"defect": "interstitial Pt"}, "method": {"name": "HSE06 supercell at one k-point, with the atoms relaxed from where r²SCAN+rVV10 left them after a search in PBEsol, and corrected for its size, with r²SCAN+rVV10's changes of energy in a larger supercell of 100 atoms", "program": "VASP 6.6.1, with our DFT code for the band gap and the permittivities, and pydefect 0.10.1 for the correction", "known_error": "Twelve levels of V to Ni in five semiconductors, none an oxide or halide, lay 0.2 eV too near the valence band on average and up to 0.75; those tests had no larger supercell, no relaxation in the hybrid and no 4d or 5d guest. This method failed a later check on impurities in Ge, which was that check's only host with a gap under 1 eV. It missed 9 of 19 measured levels, and we allowed at most a fifth. With each missed one put at a band edge, it was off by 31% of the gap on average, and a guess of mid-gap by 24%. That leaves out 11 more, which it hadn't settled or hadn't been run for."}, "notes": ["Charges from +4 to 0 were calculated, in a supercell of 50 atoms whose images lie 10.8 Å apart. There, at one mean-value k-point, away from Γ, VASP relaxed 14 defect structures with PBEsol, and then, with r²SCAN+rVV10, the best at each charge that the defect held. A relaxation stops, often at its first step in the second functional, once it is predicted to gain under 4 meV more in the first or 8 meV in the second, and that gain is counted. One that runs out of steps may have up to 50 meV left. The size correction (after Kumagai and Oba) uses a static permittivity of 39 to 104 by axis.", "Only its likeliest places were calculated, so a lower one may have been missed. Only the nearest neighbours are listed, so longer bonds may be left out.", "Spin–orbit coupling is left out, though it is strong in the 5d shell of Pt, so any level or spin that involves that shell is less sure.", "The remaining notes are on the crystal's structure and ground state.", "A real form can lie above another if it is made at high pressure or temperature. DFT can also misrank two forms, as r²SCAN puts rutile above anatase, and hcp Co above bcc.", "Without spin–orbit coupling, a narrow gap in r²SCAN+rVV10 of a compound of Sb, Te, Hg or Tl can be too wide as well as too narrow."], "caution": "Some of these results are doubtful; see the notes after them.", "values": {"host_band_gap_eV": 0.73, "further_charges_may_be_stable": true}, "structure": {"cell": {"a": 4.172, "c": 10.81}, "sites": [["Ge", "3a", 0, 0, 0], ["Te", "3a", 0, 0, 0.4677]], "relaxed_in": "r²SCAN+rVV10", "starting_structure": "a calculated one from the Materials Project"}, "ground_state": {"method": "r²SCAN+rVV10", "program": "our DFT code", "energy_above_hull_meV_per_atom": 24, "magnetic_order": "none"}, "notes_on_the_results": {"notes": ["VASP then relaxed the perfect cell and five of the defect's structures in HSE06, on the same lattice but without dispersion forces. The perfect cell's atoms moved by up to 0.01 Å, which gained 0.02 eV, and the defect's structures were given the same moves beforehand. The valence-band top is the perfect cell's highest level, moved by r²SCAN's step from its k-point to the true top, and the gap of 0.7 eV is HSE06's by our DFT code. These values leave out spin–orbit coupling, which narrows the ground state's gap by 0.08 eV.", "With r²SCAN+rVV10, VASP also relaxed the states that are stable or nearly so in a larger supercell, of 100 atoms whose images lie 14.0 Å apart, and corrected them likewise. That changed their energies by −0.02 eV at 0. HSE06 wasn't run in that cell, and its energies at those charges are given the same changes.", "The defect is neutral at every Fermi level, with no level found in the gap. No positive state was found to be stable in the gap (though the crossing (+2/0) lies only 0.22 eV inside the valence band). No negative state was found to be stable in the gap.", "Counting from the valence-band top, the study from r²SCAN+rVV10's energies, in the same gap, has no level in the gap.", "At a charge of 0, it has 3 Ge at 2.46 to 2.91 Å and 2 Te at 2.57 to 2.64 Å.", "At a charge of +2 it can rearrange, but the best such structure that was found misses being stable by 0.44 eV where it comes nearest: it has 3 Ge at 2.48 to 2.74 Å and 4 Te at 2.60 to 3.02 Å.", "In HSE06 some of the charge is in a band at a charge of +3, so that state is left out.", "The defect's own relaxation in HSE06 gained 0.03 eV at +4, 0.02 eV at +2 and 0.02 eV at 0.", "Where Pt has a partly filled d or f shell, its levels are less sure, since its starting structures and spins come from semilocal functionals, and a hybrid too can misplace such a shell. No run was made at a negative charge, since the search stops where PBEsol shows no level of the defect's own for more electrons, so such a state isn't ruled out.", "These further numbers aren't settled. A state at a charge of +1 isn't counted, since a carrier is held only weakly or loosely, and a distortion that wasn't calculated might trap it. If it is counted, then by HSE06's own states, at +4, +3, +2, +1 and 0, (+1/0) lies 0.16 eV above the valence-band top. The energy of so spread a hole depends on the cell. At its one k-point, the perfect crystal's highest filled level lies 0.41 eV below the valence-band top, and the hole gains up to 0.10 eV by exchange with itself.", "The functionals r²SCAN+rVV10, HSE06 and DD-RSH-CAM agree that this defect stays neutral, with no donor or acceptor level. Further charges may be stable in each. These results aren't independent: each hybrid starts from r²SCAN+rVV10's structures and spins and tries no other charge, and r²SCAN+rVV10 takes HSE06's band edges.", "Across a series of dopants between the atoms in this crystal, r²SCAN+rVV10 and HSE06 agree on the trend of the levels that both give as values. Among 9 dopants, 19 pairs of those levels have the same charges and lie at least 5% of the gap apart in some functional, and both put 19 of these pairs in the same order. That leaves out any level that one of them doesn't settle, on which they may agree less. On whether a dopant can turn positive, negative, both or neither anywhere in the gap, they agree for 14 of the 17 whose stable charges both give. DD-RSH-CAM has too few of those levels to be compared.", "The remaining notes are on the crystal's structure and ground state.", "The crystal lies 24 meV per atom above another structure of this formula, one from Alexandria in space group R-3m, whose strongest bonds, judged by their lengths, form layers."]}, "run_times": {"this_property": ["Our DFT code, r²SCAN single point, 2 runs (2 atoms): 4 s (9×9×9 k-mesh) and 7 s (196 k-points) on 4 vCPUs (Intel Xeon).", "Our DFT code, r²SCAN single point with band energies, 4 runs (2 atoms): from 4 s (432 k-points, bands at 45 k-points) to 12 s (432 k-points, bands at 249 k-points) on 4 vCPUs, summing to 24 s.", "Our DFT code, HSE06 single point with band energies (2 atoms, 7×7×7 k-mesh, bands at 8 k-points): 24 s on 16 vCPUs (AMD EPYC).", "Our DFT code, r²SCAN DFPT Γ-point phonons, permittivity and Born charges with their ground state (2 atoms, 9×9×9 k-mesh, 18×18×18 k-mesh for the density and further k-points of its own for the field's response): 2.0 min on 4 vCPUs (AMD EPYC).", "pydefect, finite-size charge corrections, 21 runs: 2 to 3 s each on 4 vCPUs, summing to 51 s.", "Its runs, timed or not, include those on the perfect crystal, and the semilocal search for the defect's structures."]}}